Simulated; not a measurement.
{"formula": "C20H32O2Si4", "space_group": "P-1", "property": "electric field gradients and quadrupole couplings", "method": {"name": "r²SCAN+rVV10", "program": "dft", "known_error": "In our tests on 74 crystals, 83 quadrupole couplings of various elements lay typically 10% from the measured ones, and within 25% four times in five, though small ones can be far off."}, "notes": ["The gradients are for atoms at rest. Vzz is the tensor's principal value of largest size. A coupling is the size of eQVzz/h, for the isotope's tabulated quadrupole moment Q (Stone, IAEA, INDC(NDS)-0833, 2021). A site's number counts its element's sites in the structure's order.", "Our tests had no ²H. Where water or a CH₃, NH₃ or NH₄ group turns, a measured coupling is an average, and can be far smaller.", "The remaining notes are on the crystal's structure and ground state.", "In a crystal of molecules, the gap in r²SCAN+rVV10 was typically 35 to 45% narrower than by G₀W₀ in our tests."], "structure": {"cell": {"a": 6.255, "b": 8.309, "c": 11.403, "alpha": 80.52, "beta": 87.21, "gamma": 70.56}, "sites": [["H", "2i", 0.0331, 0.305, 0.16], ["H", "2i", -0.0011, 0.8194, 0.2852], ["H", "2i", 0.1015, 0.8556, 0.4726], ["H", "2i", 0.126, 0.2916, 0.3663], ["H", "2i", 0.1564, 0.2622, 0.0212], ["H", "2i", 0.1541, 0.5971, 0.2915], ["H", "2i", 0.1141, 0.738, 0.154], ["H", "2i", 0.1962, 0.4281, 0.0874], ["H", "2i", 0.1439, 0.9499, 0.8752], ["H", "2i", 0.1852, 0.3916, 0.7839], ["H", "2i", 0.1752, 0.3355, 0.5681], ["H", "2i", 0.1505, 0.8954, 0.6754], ["H", "2i", 0.3316, 0.5383, 0.731], ["H", "2i", 0.2925, 0.7344, 0.9369], ["H", "2i", 0.3838, 0.4192, 0.8762], ["H", "2i", 0.3229, 0.9066, 0.9996], ["Si", "2i", 0.4449, 0.1384, 0.1798], ["Si", "2i", 0.4186, 0.7599, 0.2727], ["C", "2i", 0.1839, 0.2981, 0.1059], ["C", "2i", 0.1449, 0.7272, 0.249], ["C", "2i", 0.2971, 0.2586, 0.4006], ["C", "2i", 0.2724, 0.8229, 0.5068], ["C", "2i", 0.3248, 0.2832, 0.5158], ["C", "2i", 0.3479, 0.413, 0.7845], ["C", "2i", 0.3004, 0.8464, 0.6222], ["C", "2i", 0.3046, 0.8644, 0.9159], ["C", "2i", 0.4838, 0.1905, 0.3294], ["C", "2i", 0.4591, 0.7609, 0.4342], ["O", "2i", 0.4125, 0.9479, 0.1978]], "relaxed_in": "r²SCAN+rVV10", "starting_structure": "a measured one from the Crystallography Open Database"}, "values": {"sites": {"H1": {"Vzz_1e21_V_per_m2": 2.88, "asymmetry": 0.03, "isotope": "2H", "quadrupole_coupling_size_MHz": 0.199, "highest_NQR_line_MHz": 0.151}, "H2": {"Vzz_1e21_V_per_m2": 2.88, "asymmetry": 0.04, "isotope": "2H", "quadrupole_coupling_size_MHz": 0.199, "highest_NQR_line_MHz": 0.151}, "H3": {"Vzz_1e21_V_per_m2": 2.84, "asymmetry": 0.07, "isotope": "2H", "quadrupole_coupling_size_MHz": 0.196, "highest_NQR_line_MHz": 0.15}, "H4": {"Vzz_1e21_V_per_m2": 2.83, "asymmetry": 0.06, "isotope": "2H", "quadrupole_coupling_size_MHz": 0.196, "highest_NQR_line_MHz": 0.15}, "H5": {"Vzz_1e21_V_per_m2": 2.86, "asymmetry": 0.03, "isotope": "2H", "quadrupole_coupling_size_MHz": 0.197, "highest_NQR_line_MHz": 0.149}, "H6": {"Vzz_1e21_V_per_m2": 2.82, "asymmetry": 0.03, "isotope": "2H", "quadrupole_coupling_size_MHz": 0.195, "highest_NQR_line_MHz": 0.148}, "H7": {"Vzz_1e21_V_per_m2": 2.85, "asymmetry": 0.03, "isotope": "2H", "quadrupole_coupling_size_MHz": 0.197, "highest_NQR_line_MHz": 0.149}, "H8": {"Vzz_1e21_V_per_m2": 2.87, "asymmetry": 0.03, "isotope": "2H", "quadrupole_coupling_size_MHz": 0.198, "highest_NQR_line_MHz": 0.15}, "H9": {"Vzz_1e21_V_per_m2": 2.88, "asymmetry": 0.03, "isotope": "2H", "quadrupole_coupling_size_MHz": 0.199, "highest_NQR_line_MHz": 0.151}, "H10": {"Vzz_1e21_V_per_m2": 2.88, "asymmetry": 0.03, "isotope": "2H", "quadrupole_coupling_size_MHz": 0.199, "highest_NQR_line_MHz": 0.151}, "H11": {"Vzz_1e21_V_per_m2": 2.85, "asymmetry": 0.06, "isotope": "2H", "quadrupole_coupling_size_MHz": 0.197, "highest_NQR_line_MHz": 0.151}, "H12": {"Vzz_1e21_V_per_m2": 2.85, "asymmetry": 0.06, "isotope": "2H", "quadrupole_coupling_size_MHz": 0.197, "highest_NQR_line_MHz": 0.15}, "H13": {"Vzz_1e21_V_per_m2": 2.82, "asymmetry": 0.03, "isotope": "2H", "quadrupole_coupling_size_MHz": 0.195, "highest_NQR_line_MHz": 0.148}, "H14": {"Vzz_1e21_V_per_m2": 2.86, "asymmetry": 0.03, "isotope": "2H", "quadrupole_coupling_size_MHz": 0.198, "highest_NQR_line_MHz": 0.15}, "H15": {"Vzz_1e21_V_per_m2": 2.87, "asymmetry": 0.03, "isotope": "2H", "quadrupole_coupling_size_MHz": 0.199, "highest_NQR_line_MHz": 0.15}, "H16": {"Vzz_1e21_V_per_m2": 2.78, "asymmetry": 0.03, "isotope": "2H", "quadrupole_coupling_size_MHz": 0.192, "highest_NQR_line_MHz": 0.146}, "Si1": {"Vzz_1e21_V_per_m2": 4.31, "asymmetry": 0.28}, "Si2": {"Vzz_1e21_V_per_m2": 4.37, "asymmetry": 0.26}, "C1": {"Vzz_1e21_V_per_m2": -1.28, "asymmetry": 0.1}, "C2": {"Vzz_1e21_V_per_m2": -1.32, "asymmetry": 0.07}, "C3": {"Vzz_1e21_V_per_m2": 3.03, "asymmetry": 0.2}, "C4": {"Vzz_1e21_V_per_m2": 3.07, "asymmetry": 0.16}, "C5": {"Vzz_1e21_V_per_m2": 3.09, "asymmetry": 0.16}, "C6": {"Vzz_1e21_V_per_m2": -1.19, "asymmetry": 0.26}, "C7": {"Vzz_1e21_V_per_m2": 2.95, "asymmetry": 0.23}, "C8": {"Vzz_1e21_V_per_m2": -1.17, "asymmetry": 0.29}, "C9": {"Vzz_1e21_V_per_m2": 3.56, "asymmetry": 0.4}, "C10": {"Vzz_1e21_V_per_m2": 3.62, "asymmetry": 0.39}, "O": {"Vzz_1e21_V_per_m2": 9.06, "asymmetry": 0.11, "Vzz_axis": "at 12° to its shortest bond (to Si)", "isotope": "17O", "quadrupole_coupling_size_MHz": 5.61, "highest_NQR_line_MHz": 1.68}}}, "ground_state": {"method": "r²SCAN+rVV10", "program": "dft", "energy_above_hull_meV_per_atom": 95, "magnetic_order": "none"}, "notes_on_the_results": {"notes": ["By Löwdin's projections, O's p orbital along the axis of Vzz holds 1.57 electrons, and the two across it 1.82 each on average. These counts move charge from anions to cations, so they compare only between sites with like neighbours, and to about 0.03 electron. In our tests such counts followed large changes of a gradient, but not always those of about 10%.", "The remaining notes are on the crystal's structure and ground state.", "Its volume ends 10% smaller than in the measured structure from which it began. The calculation leaves out thermal and zero-point expansion."]}, "run_times": {"this_property": ["r²SCAN+rVV10 single point with electric field gradients (58 atoms, 80 k-points): 24 s on 16 vCPUs (AMD EPYC).", "r²SCAN+rVV10 single point (58 atoms, 80 k-points): 33 s on 16 vCPUs (AMD EPYC).", "Together these used 15 vCPU-minutes."]}}